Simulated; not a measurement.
{"formula": "Ti4CSb2P", "space_group": "P-3m1", "property": "plasma frequency and Fermi velocity", "method": {"name": "r²SCAN", "program": "The DFT code and BoltzTraP2 26.3.1", "known_error": "In our tests on 28 metals, its plasma frequencies missed the measured ones by 13% in the median and were mostly too high, most of all in the magnets Fe and FeSn, at 1.7 and 2.6 times the measured."}, "notes": ["BoltzTraP2 interpolated the bands from 483 irreducible k-points. The sums over the Fermi surface are at 300 K, without spin–orbit coupling. The plasma frequency is Drude's, unscreened. All electrons are taken to have one mean free path λ, which isn't calculated. Correlations that make electrons heavier are left out."], "values": {"plasma_frequency_eV": 2.99, "rms_fermi_velocity_1e5_m_per_s": 2.83, "resistivity_times_mean_free_path_1e-16_ohm_m2": 17.1, "lowest_plasma_frequency_eV": 2.66, "highest_plasma_frequency_eV": 3.56, "resistivity_times_mean_free_path_along_best_axis_1e-16_ohm_m2": 13.3, "resistivity_times_mean_free_path_along_worst_axis_1e-16_ohm_m2": 19.9}, "structure": {"cell": {"a": 3.408, "c": 13.032}, "sites": [["Ti", "2d", "1/3", "2/3", 0.0807], ["Ti", "2d", "1/3", "2/3", 0.395], ["C", "1a", 0, 0, 0], ["Sb", "2d", "1/3", "2/3", 0.759], ["P", "1b", 0, 0, 0.5]], "relaxed_in": "r²SCAN", "starting_structure": "a calculated one from the Open Quantum Materials Database"}, "ground_state": {"method": "r²SCAN", "program": "dft", "energy_above_hull_meV_per_atom": 85, "magnetic_order": "none"}, "notes_on_the_results": {"notes": ["The plasma frequency is 2.66 eV in the ab plane and 3.56 along c, with a root mean square of 2.99. On their own k-mesh, these sums have 0.70 states per eV and atom at the Fermi level.", "The resistivity times λ is 19.9 × 10⁻¹⁶ Ω m² in the ab plane and 13.3 along c, with a harmonic mean of 17.1."]}, "run_times": {"this_property": ["r²SCAN single point with band energies (8 atoms, 432 k-points, bands at 88 k-points): 17 s on 4 vCPUs (AMD EPYC).", "r²SCAN single point with band energies, 4 runs (8 atoms, 432 k-points): from 7 s (bands at 180 k-points) to 22 s (bands at 320 k-points) on 16 vCPUs (AMD EPYC), summing to 52 s.", "BoltzTraP2, band interpolation and Boltzmann transport, 3 runs (8 atoms, 7 bands): from 3 s (88 irreducible k-points) to 4 s (483 irreducible k-points) on 4 vCPUs (AMD EPYC), summing to 11 s.", "Together these used 16 vCPU-minutes."]}}